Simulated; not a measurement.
{"material": "amorphous SiO₂/largely crystalline HfO₂ with an oxide layer of 75% Mg and 25% Ba", "family": "dipole layers between amorphous silica and largely crystalline hafnia", "design": {"dopant": "Mg", "codopant": "Ba", "share": 25}, "added_cations_1e14_per_cm2": {"Ba": 1.81, "Mg": 5.44}, "method": "Learned potentials made this structure. NEP89 quenched the two films, and PET-MAD relaxed them, and then, with every mass set to 25 u, melted the middle of the stack at 5000 K, held it at 3200 K for 4.5 ps, cooled it to 1400 K in 9 ps and then to 100 K, and relaxed it. r²SCAN at 500 eV (PAW, Γ point, dipole correction) then relaxed it for up to 12 steps, towards 0.12 eV/Å. Atoms tagged 0 stayed where the potentials put them, and those tagged 2 moved as one body. The undoped stacks' and crystalline oxides' values were calculated beforehand in the DFT code, with the same PAW files. A threshold shift is the vacuum step of a blank, which is the same stack with a layer of HfO₂, less this stack's.", "check_against_measurements": "This method missed its check: for six elements, differences between mean shifts were 0.32 V off, where 0.25 was allowed and predicting no change gives 0.44. That supports a large change's direction, and not its size. The other quantities are unchecked. No measured shift was compared for Ba.", "limits": "There is no silicon channel, gate metal or fixed charge, and the layer was put at the interface by hand. The potentials have no explicit long-range electrostatics. PET-MAD's energies favour large dipoles more than r²SCAN's do, so it probably exaggerates differences between layers. The slab's free faces can set its gap. The melt's height is fixed by an assumed volume for each oxide, which the added thickness mostly repeats.", "note": "This is one small glass. Its step scatters from glass to glass by 0.6 to 1.2 V, depending on the layer, so only the mean of many is a prediction. A state's shares are as the DFT code divides it among the atoms, and another division would give other shares.", "zero_of_the_shifts": "The blank only adds HfO₂ to HfO₂, which should shift nothing, yet its vacuum step lies 0.26 ± 0.05 V from that of the stack with no layer, for an unknown cause. So the zero of these shifts is unsure by about that much, and those from the blank were mostly more negative than the measured ones.", "threshold_shift_of_all_cells_V": {"mean": -0.705, "standard_error": 0.079, "cells": 128, "mean_from_the_stack_with_no_layer": -0.441}, "r2SCAN": {"vacuum_step_hafnia_less_silica_eV": -0.04, "slab_gap_eV": 3.826, "highest_filled_state_shares": {"O": 0.94, "Si": 0.0, "Hf": 0.03, "Mg": 0.03, "Ba": 0.01}, "lowest_empty_state_shares": {"O": 0.6, "Si": 0.1, "Hf": 0.05, "Mg": 0.2, "Ba": 0.05}, "threshold_shift_V": -1.453, "largest_force_left_eV_per_angstrom": 0.071, "dopants": {"Ba": {"effective_coordination_number": 5.93, "oxygen_bond_angstrom": 2.657, "share_of_its_oxygens_on_Si": 0.27, "share_of_its_oxygens_on_Hf": 0.82}, "Mg": {"effective_coordination_number": 3.66, "oxygen_bond_angstrom": 1.989, "share_of_its_oxygens_on_Si": 0.37, "share_of_its_oxygens_on_Hf": 0.63}}, "Si_O_Si_bridges": 44, "oxygens_on_one_Si": 8, "O_O_bonds": 0}, "HSE06_on_that_structure": {"vacuum_step_hafnia_less_silica_eV": -0.145, "slab_gap_eV": 4.833}, "structure_from_the_learned_potentials": {"cell_angstrom": [10.5, 10.5, 28.0], "elements": "O Si Si O O Si Si O O Si O O Si O O O O O Si O O O O O O O O O Si O O Si O O O Si Si O O O Si O O O Si O O Si O O Si Si Si O Si O O O O Si O O Si Si Si O Si Si O O O O Hf Hf O Hf Hf O O O Hf Hf O O O O O O O O O O Hf O O O Hf Hf Hf O O O O O O Hf O Hf O O O O O O O O O Hf Hf Hf O O O Hf O O O Hf O O Hf Hf Hf O O Hf O O Hf O O Hf O Hf O O Mg O O Mg Mg Ba Ba O O O Mg O Mg Mg", "tags": "1000101111101001001100001010101011101111000010000101110001101010001001101211121122121222121222211212211122211212112222212111111212112122221111221111111111111111", "positions_angstrom": [[10.367, 0.083, 9.832], [2.773, 7.508, 5.925], [5.548, 6.995, 6.729], [3.584, 1.217, 7.67], [2.983, 1.875, 10.26], [3.217, 6.475, 8.435], [0.104, 4.822, 10.315], [5.023, 1.267, 14.308], [4.613, 10.21, 9.636], [6.066, 10.114, 10.446], [8.246, 2.389, 9.304], [2.497, 7.604, 7.524], [5.204, 0.168, 13.176], [8.548, 8.969, 5.767], [0.393, 4.509, 6.503], [0.213, 1.894, 11.932], [6.854, 7.806, 7.241], [10.115, 5.268, 8.866], [4.064, 1.188, 9.229], [6.324, 8.602, 11.01], [9.142, 8.653, 8.337], [6.147, 5.694, 5.967], [2.276, 0.732, 5.537], [8.913, 0.657, 7.304], [1.365, 3.852, 10.156], [10.33, 0.14, 5.16], [10.232, 7.96, 13.937], [8.212, 4.478, 7.211], [2.324, 9.249, 12.922], [4.796, 1.503, 5.387], [9.284, 4.23, 10.996], [2.027, 4.667, 6.457], [2.926, 6.686, 10.03], [9.114, 10.473, 12.233], [5.368, 2.114, 9.539], [0.05, 9.358, 8.757], [5.474, 3.705, 9.398], [5.884, 0.576, 11.753], [1.238, 10.048, 12.076], [5.177, 6.867, 12.688], [6.69, 4.342, 6.668], [7.545, 0.778, 5.043], [4.416, 7.71, 5.772], [2.776, 3.269, 6.047], [10.465, 0.356, 11.457], [5.593, 3.934, 7.81], [2.401, 5.958, 5.489], [9.656, 5.201, 7.319], [9.346, 6.672, 6.708], [7.802, 2.579, 12.113], [8.824, 0.057, 5.772], [2.802, 3.43, 10.776], [1.569, 7.335, 10.758], [0.908, 8.303, 9.684], [1.202, 10.078, 5.865], [2.55, 5.073, 7.945], [4.798, 6.534, 8.089], [0.542, 6.15, 11.165], [4.098, 4.316, 10.018], [6.364, 1.635, 5.8], [6.72, 4.234, 10.281], [6.475, 1.238, 7.383], [8.002, 3.277, 10.682], [3.366, 1.736, 6.154], [7.773, 1.135, 8.366], [0.888, 9.844, 7.455], [6.36, 7.943, 12.511], [8.456, 7.984, 7.033], [6.737, 3.186, 5.555], [3.023, 4.078, 12.213], [7.283, 0.01, 9.456], [1.851, 8.677, 5.271], [6.278, 0.617, 17.647], [4.493, 2.074, 22.531], [9.957, 4.098, 13.95], [7.937, 3.196, 18.809], [0.793, 7.739, 15.576], [2.742, 0.926, 22.955], [2.177, 6.27, 15.337], [1.23, 6.921, 17.672], [2.74, 9.991, 21.427], [6.245, 9.99, 21.426], [9.487, 7.303, 18.778], [4.492, 3.327, 20.949], [9.594, 1.956, 18.823], [6.245, 8.617, 22.896], [9.743, 8.616, 22.907], [8.003, 8.579, 20.944], [0.438, 9.378, 16.882], [2.74, 6.178, 22.956], [2.803, 3.704, 15.678], [4.493, 0.602, 21.14], [9.74, 4.736, 21.432], [7.992, 5.855, 21.136], [6.243, 0.925, 22.954], [6.245, 1.941, 19.166], [7.993, 8.633, 18.853], [4.492, 7.324, 22.528], [2.809, 5.279, 17.155], [0.984, 8.578, 20.944], [7.995, 3.329, 20.947], [9.761, 9.798, 19.311], [6.142, 9.284, 13.578], [7.972, 4.797, 17.477], [0.991, 0.606, 21.138], [2.739, 4.738, 21.434], [4.491, 5.852, 21.141], [0.946, 2.909, 18.717], [6.185, 4.435, 19.396], [6.244, 3.366, 22.902], [2.807, 4.551, 19.124], [7.994, 0.605, 21.136], [0.723, 1.775, 16.996], [6.476, 7.389, 18.47], [0.991, 3.327, 20.952], [2.738, 8.618, 22.896], [6.242, 6.177, 22.954], [7.994, 2.072, 22.529], [6.242, 4.739, 21.431], [4.482, 3.069, 18.798], [4.493, 8.577, 20.944], [4.803, 1.834, 17.077], [2.74, 1.993, 18.855], [9.503, 0.802, 16.953], [6.235, 9.807, 19.323], [7.763, 1.934, 17.077], [4.032, 6.915, 17.58], [7.994, 7.324, 22.527], [4.897, 9.573, 17.105], [9.738, 3.364, 22.905], [0.815, 8.564, 18.774], [9.366, 2.288, 13.337], [0.989, 7.325, 22.528], [2.708, 9.292, 19.093], [9.739, 6.173, 22.956], [9.742, 9.986, 21.429], [9.742, 0.921, 22.957], [0.99, 5.853, 21.14], [4.617, 8.442, 18.715], [9.787, 4.428, 19.344], [9.356, 1.042, 14.922], [9.79, 5.658, 17.687], [2.742, 3.367, 22.907], [0.991, 2.072, 22.534], [7.948, 9.83, 17.228], [7.784, 7.398, 13.047], [6.154, 5.594, 17.89], [4.76, 4.413, 17.132], [2.183, 9.015, 14.521], [3.958, 5.742, 11.719], [9.29, 6.16, 13.837], [2.711, 0.528, 16.438], [4.484, 7.716, 15.167], [9.826, 6.268, 15.763], [3.78, 9.935, 12.783], [0.832, 4.375, 17.216], [1.066, 4.349, 15.101], [2.314, 7.791, 12.126], [8.787, 9.125, 13.5], [4.562, 2.96, 15.518]]}, "structure_after_r2SCAN": {"cell_angstrom": [10.5, 10.5, 28.0], "elements": "O Si Si O O Si Si O O Si O O Si O O O O O Si O O O O O O O O O Si O O Si O O O Si Si O O O Si O O O Si O O Si O O Si Si Si O Si O O O O Si O O Si Si Si O Si Si O O O O Hf Hf O Hf Hf O O O Hf Hf O O O O O O O O O O Hf O O O Hf Hf Hf O O O O O O Hf O Hf O O O O O O O O O Hf Hf Hf O O O Hf O O O Hf O O Hf Hf Hf O O Hf O O Hf O O Hf O Hf O O Mg O O Mg Mg Ba Ba O O O Mg O Mg Mg", "tags": "1000101111101001001100001010101011101111000010000101110001101010001001101211121122121222121222211212211122211212112222212111111212112122221111221111111111111111", "positions_angstrom": [[10.395, 0.084, 9.802], [2.773, 7.508, 5.925], [5.548, 6.995, 6.729], [3.584, 1.217, 7.67], [2.955, 1.727, 10.242], [3.217, 6.475, 8.435], [0.057, 4.708, 10.29], [5.066, 1.117, 14.136], [4.63, 10.11, 9.492], [6.061, 9.979, 10.336], [8.238, 2.395, 9.27], [2.497, 7.604, 7.524], [5.108, -0.026, 13.054], [8.548, 8.969, 5.767], [0.393, 4.509, 6.503], [0.05, 1.739, 12.004], [6.854, 7.806, 7.241], [10.115, 5.268, 8.866], [4.072, 1.106, 9.211], [6.287, 8.45, 10.835], [9.142, 8.653, 8.337], [6.147, 5.694, 5.967], [2.276, 0.732, 5.537], [8.913, 0.657, 7.304], [1.262, 3.664, 10.094], [10.33, 0.14, 5.16], [10.164, 7.689, 13.585], [8.212, 4.478, 7.211], [2.216, 9.086, 12.885], [4.796, 1.503, 5.387], [9.202, 4.203, 10.982], [2.027, 4.667, 6.457], [2.889, 6.614, 10.005], [8.951, 10.299, 12.058], [5.352, 2.058, 9.527], [0.05, 9.358, 8.757], [5.422, 3.649, 9.386], [5.797, 0.394, 11.646], [1.086, 9.896, 12.108], [5.119, 6.671, 12.467], [6.69, 4.342, 6.668], [7.545, 0.778, 5.043], [4.416, 7.71, 5.772], [2.776, 3.269, 6.047], [10.362, 0.23, 11.44], [5.593, 3.934, 7.81], [2.401, 5.958, 5.489], [9.656, 5.201, 7.319], [9.346, 6.672, 6.708], [7.637, 2.441, 12.002], [8.824, 0.057, 5.772], [2.71, 3.274, 10.728], [1.511, 7.241, 10.715], [0.859, 8.239, 9.663], [1.202, 10.078, 5.865], [2.55, 5.073, 7.945], [4.798, 6.534, 8.089], [0.558, 6.007, 11.136], [4.004, 4.19, 9.984], [6.364, 1.635, 5.8], [6.655, 4.207, 10.262], [6.475, 1.238, 7.383], [7.929, 3.239, 10.66], [3.366, 1.736, 6.154], [7.773, 1.135, 8.366], [0.888, 9.844, 7.455], [6.278, 7.782, 12.337], [8.456, 7.984, 7.033], [6.737, 3.186, 5.555], [2.888, 3.923, 12.166], [7.295, -0.026, 9.412], [1.851, 8.677, 5.271], [5.911, 0.154, 17.291], [4.092, 1.575, 22.141], [9.637, 3.682, 13.86], [7.584, 2.703, 18.439], [0.574, 7.336, 15.267], [2.341, 0.426, 22.565], [1.845, 5.776, 14.955], [0.877, 6.448, 17.326], [2.338, 9.492, 21.038], [5.844, 9.491, 21.036], [9.104, 6.811, 18.413], [4.091, 2.828, 20.559], [9.242, 1.468, 18.585], [5.844, 8.118, 22.506], [9.342, 8.117, 22.517], [7.602, 8.08, 20.554], [0.12, 8.939, 16.567], [2.339, 5.679, 22.566], [2.493, 3.153, 15.394], [4.092, 0.103, 20.75], [9.339, 4.237, 21.042], [7.591, 5.356, 20.746], [5.842, 0.426, 22.564], [5.883, 1.453, 18.827], [7.57, 8.098, 18.454], [4.091, 6.825, 22.138], [2.444, 4.841, 16.812], [0.583, 8.079, 20.554], [7.594, 2.83, 20.557], [9.345, 9.348, 18.847], [5.95, 9.058, 13.42], [7.633, 4.284, 17.048], [0.59, 0.106, 20.749], [2.338, 4.239, 21.044], [4.09, 5.353, 20.751], [0.558, 2.493, 18.348], [5.82, 3.956, 18.999], [5.843, 2.867, 22.512], [2.424, 4.094, 18.75], [7.593, 0.106, 20.746], [0.271, 1.351, 16.662], [6.044, 6.925, 17.958], [0.59, 2.828, 20.562], [2.337, 8.118, 22.506], [5.841, 5.678, 22.565], [7.593, 1.573, 22.14], [5.841, 4.24, 21.041], [4.12, 2.622, 18.44], [4.092, 8.078, 20.554], [4.469, 1.435, 16.771], [2.355, 1.567, 18.479], [9.176, 0.212, 16.856], [5.851, 9.309, 18.942], [7.461, 1.408, 16.779], [3.531, 6.543, 17.242], [7.593, 6.825, 22.137], [4.483, 9.166, 16.751], [9.337, 2.865, 22.516], [0.429, 8.065, 18.419], [9.046, 1.875, 13.314], [0.588, 6.826, 22.139], [2.304, 8.855, 18.756], [9.338, 5.674, 22.566], [9.341, 9.487, 21.04], [9.341, 0.422, 22.567], [0.589, 5.354, 20.75], [4.186, 8.02, 18.359], [9.406, 3.967, 18.938], [9.004, 0.343, 14.687], [9.425, 5.203, 17.256], [2.341, 2.868, 22.517], [0.59, 1.572, 22.144], [7.521, 9.288, 16.839], [7.683, 7.261, 12.89], [5.886, 5.095, 17.495], [4.425, 4.053, 16.745], [2.088, 8.668, 14.436], [3.838, 5.574, 11.622], [9.048, 5.961, 13.538], [2.344, 0.234, 16.14], [4.362, 7.303, 14.959], [9.403, 6.104, 15.454], [3.605, 9.89, 12.742], [0.473, 3.952, 16.808], [0.904, 3.9, 14.653], [2.292, 7.679, 12.05], [8.758, 9.065, 13.539], [4.332, 2.617, 15.242]]}, "run_times": ["melt and quench of 2 cells with the learned potential PET-MAD, 64 runs (160 atoms): 1,922 to 4,741 s each on 4 vCPUs (AMD EPYC, Intel Xeon).", "r²SCAN relaxation, 128 runs (160 atoms): 96 to 1,049 s each on 16 vCPUs (AMD EPYC, Intel Xeon).", "HSE06 single point, 4 runs (160 atoms): 416 to 700 s each on 16 vCPUs (AMD EPYC, Intel Xeon)."]}